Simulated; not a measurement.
{"formula": "RuBiSb", "space_group": "P2_1/c", "property": "refractive index and optical absorption", "method": {"name": "r²SCAN by independent particles, moved to HSE06's gap, without excitons, local fields, phonons or spin–orbit coupling", "program": "dft", "known_error": "In our tests on 54 crystals with direct gaps over 1.2 eV, it missed the refractive index measured below the gap by 3% on average, while Abbe numbers were about a quarter too high, and absorption near the edge was often only half the measured."}, "notes": ["If p, d or f levels of Bi and Sb form a band edge, spin–orbit coupling mixes them, which can brighten a weak or forbidden transition, though not one that parity forbids, and can shrink the spread between polarisations.", "The onsets share the error of HSE06's gap. In our tests on 13 compounds of Ru, Rh or Os without moments, to which it gave under 2.3 eV, HSE06's gap was always wider than the measured one, by 0.35 eV on average.", "Coordinates of k are in the reciprocal axes of the conventional cell.", "The remaining notes are on the crystal's structure and ground state.", "The ground state's two gaps alone don't show whether spin–orbit coupling has inverted the bands.", "Without spin–orbit coupling, the gap in r²SCAN of a compound of Pb, Bi or Po can be far wider than the real one, as it is in PbTe and Bi₂Te₃."], "caution": "Some of these results are doubtful; see the notes after them.", "structure": {"cell": {"a": 6.55, "b": 6.838, "c": 6.922, "beta": 118.2}, "sites": [["Ru", "4e", 0.2414, 0.0061, 0.4929], ["Bi", "4e", 0.3403, 0.6416, 0.6773], ["Sb", "4e", 0.1553, 0.145, 0.8075]], "relaxed_in": "r²SCAN", "starting_structure": "a calculated one from the Alexandria database"}, "values": {"refractive_index_at_long_wavelengths": 4.96, "electronic_permittivity": 24.6, "refractive_index_at_589_nm": 5.16, "refractive_index_at_589_nm_by_polarisation": {"along a": 4.73, "along b": 5.2, "perpendicular to the ab plane": 5.58}, "birefringence_at_long_wavelengths": 1.271, "birefringence_at_589_nm": 0.848, "abbe_number": null, "onset_of_direct_absorption_at_1_per_μm_eV": 0.8, "onset_above_band_gap_eV": 0.46, "onset_of_direct_absorption_at_10_per_μm_eV": 1.02, "direct_absorption_at_589_nm_per_μm": 30, "efficiency_of_an_ideal_solar_cell_0.5_μm_thick_by_direct_absorption_percent": 5.3}, "ground_state": {"method": "r²SCAN", "program": "dft", "energy_above_hull_meV_per_atom": 42, "magnetic_order": "none"}, "notes_on_the_results": {"notes": ["Every transition is moved up by 0.29 eV, which makes the least direct gap 0.59 eV, as in HSE06. The band gap in HSE06 is 0.34 eV, and without phonons nothing is absorbed between the two.", "The transition across r²SCAN's least direct gap, at a point near k = (0.35, 0, 0.22), is forbidden or nearly so: its Kane energy 2|p|²/m is under 0.01 eV. The first transition at that point whose mean Kane energy is 1 eV or more lies 1.65 eV higher.", "Some polarisation reaches 1 per μm at 0.79 eV, and at 0.89 eV all of them do, a spread of 0.10 eV. The first polarisation lies along b and the last at 3° from a, 90° apart.", "Up to 8 eV, the mean ε₂, smoothed by 0.1 eV, has peaks of 16 at 1.2 eV and 31 at 3.6 eV.", "Light of 589 nm lies above the direct gap, so the index there is the real part of a complex one, which we haven't tested and which can change fast with the wavelength. The mean index rises by 0.2924 from 656 to 486 nm, for an Abbe number of 14.2, which doesn't count, since the crystal absorbs at or near those wavelengths.", "Sunlight (AM1.5G) offers 68.2 mA/cm² above the band gap of 0.34 eV, of which a film 500 nm thick on a mirror, with no reflection at its front, absorbs 55.9 by direct transitions. With only the radiative loss of a perfect absorber with that gap, a film's efficiency would be 5.3%.", "Spin–orbit coupling, which is left out, widens the least direct gap by 0.10 eV, and may move the onsets by as much.", "Spin–orbit coupling may invert these bands, which would make this spectrum's edge false."]}, "run_times": {"this_property": ["HSE06 single point with band energies, 3 runs (12 atoms, 64 k-points): from 38 s (bands at 8 k-points) to 44 s (bands at 10 k-points) on 16 vCPUs (AMD EPYC), summing to 2.1 min.", "r²SCAN single point with independent-particle optics (12 atoms, 240 k-points, 120-point k-mesh for the optics, 164 bands, k·p interpolation between the k-points): 49 s on 16 vCPUs (AMD EPYC).", "r²SCAN single point with independent-particle optics (12 atoms, 240 k-points, 1 k-point for the optics, 36 empty bands): 23 s on 16 vCPUs (AMD EPYC).", "Together these used 53 vCPU-minutes."]}}